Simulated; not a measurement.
{"material": "amorphous Hf₇₆La₁₆Si₈ oxynitride with 44% N", "family": "amorphous high-κ oxides", "design": {"base": "Hf", "second": "Si", "second_percent": 8, "third": "La", "third_percent": 16, "fourth": null, "fourth_percent": 0, "nitrogen": 44}, "nominal_atomic_percent": {"Hf": 29.53, "La": 6.22, "N": 26.9, "O": 34.24, "Si": 3.11}, "method": "One cell of this glass, which learned potentials quenched from the melt and DFT then relaxed. One cell's values scatter about the glass's. Springs kept the hot anions from pairing. So fast a quench leaves more disorder than a real glass has, and the composition may really crystallise or unmix. VASP then calculated the cells in r²SCAN+rVV10 at one k-point, without spin. A cell counts as relaxed if no force is over 0.15 eV/Å. A learned potential proposes how the ions follow a strain or a field, and directions in which it slides are pinned. That can leave one cell's modulus a fifth too high. The moduli are Voigt's averages, an upper bound. Neighbours are counted within 1.32 times the cation's usual distance to its three nearest anions, and their means are over the cations. The mean bond length averages each kind of bond's median. The formation energy is from the elements' crystals and molecules, whose runs had their own cutoff and k-meshes, with no correction. The electrons' responses are plain r²SCAN's. The spectrum is of independent electrons on a finer mesh, with the empty bands raised by HSE06's shift. Tauc's line is fitted where α is 30,000 to 200,000 per cm, and no gap is given where it ends well below the cells' lowest transitions. The index is at 633 nm, from ε∞ in a finite field, with that spectrum's dispersion.", "check_against_measurements": {"summary": "Against measurements on dense films and bulk glasses of oxides and oxynitrides, this method's mean error, and its root-mean-square error in a change, were: density 1% low and 5% (45 cases); Young's modulus 18% low and 21% (29 cases); index 1% high and 3% (34 cases); dielectric constant κ 3% low and 37% (76 cases); Tauc gap 13% low and 23% (31 cases, and 1 with no value). Over amorphous materials of all sorts, they were 1% high and 2% for 50 bond lengths, and 1% high and 13% for 53 coordination numbers. No formation energy or thermal conductivity was compared.", "properties": {"density": {"bar": "met", "least_change_taken_as_resolved": "12%"}, "Young's modulus": {"bar": "missed, with an error in a change of 21% (23% among films), against a bar of 11% and 64% for predicting no change", "least_change_taken_as_resolved": "26%"}, "refractive index": {"bar": "missed, with an error in a change of 4.1% among films, against a bar of 3.5% and 19% for predicting no change", "least_change_taken_as_resolved": "7%"}, "dielectric constant κ": {"bar": "missed, with an error in a change of 37% (45% among films), against a bar of 15% and 90% for predicting no change", "least_change_taken_as_resolved": "57%"}, "Tauc gap": {"bar": "missed, with an error in a change of 23%, against a bar of 9% and 39% for predicting no change", "least_change_taken_as_resolved": "26%"}, "mean bond length": {"bar": "missed, with an error in a change of 2.7% among films, against a bar of 2% and 22% for predicting no change", "least_change_taken_as_resolved": "4%"}, "mean coordination number": {"bar": "missed, with an error in a change of 13% (15% among films), against a bar of 10% and 69% for predicting no change", "least_change_taken_as_resolved": "17%"}}}, "atoms_in_the_cell": {"Hf": 29, "La": 6, "N": 26, "O": 34, "Si": 3}, "density_g_per_cm3": 8.802, "youngs_modulus_gpa": 137.142, "mean_coordination": 5.737, "mean_bond_length_angstrom": 2.176, "formation_energy_ev_per_atom": -2.762, "static_dielectric_constant": 24.474, "refractive_index": 2.352, "tauc_gap_ev": 3.412, "bulk_modulus_gpa": 119.112, "shear_modulus_gpa": 52.42, "electronic_dielectric_constant": 5.234, "hse06_gap_between_levels_at_gamma_ev": 3.495, "failures": [], "structure_from_the_learned_potential": {"cubic_cell_side_angstrom": 10.965, "positions_angstrom": {"Hf": [[1.534, 4.346, 9.35], [2.516, 8.227, 8.792], [7.77, 5.308, 8.233], [3.977, 2.584, 0.947], [8.753, 7.081, 0.514], [0.414, 10.424, 3.459], [0.465, 6.41, 3.39], [1.453, 6.34, 6.586], [4.688, 5.241, 8.847], [0.59, 1.743, 1.038], [6.364, 2.511, 9.323], [6.003, 1.105, 5.295], [3.068, 6.09, 0.328], [4.169, 10.014, 2.867], [5.742, 8.087, 0.034], [6.285, 6.86, 3.039], [1.112, 8.514, 0.994], [7.174, 2.085, 2.213], [8.731, 6.091, 5.117], [3.425, 10.682, 10.667], [10.6, 6.943, 9.062], [3.384, 5.193, 3.27], [9.368, 3.63, 10.493], [5.13, 10.662, 8.062], [6.38, 4.088, 4.668], [7.769, 9.657, 3.258], [2.084, 1.984, 3.883], [6.341, 4.625, 0.909], [2.839, 9.866, 5.835]], "La": [[9.826, 2.494, 5.264], [0.633, 0.496, 8.516], [5.383, 7.57, 6.007], [3.374, 2.507, 7.061], [9.909, 9.08, 6.215], [8.917, 10.377, 0.013]], "N": [[0.699, 8.06, 7.72], [7.505, 2.284, 4.256], [4.217, 7.155, 9.899], [6.408, 4.71, 9.866], [6.813, 0.815, 7.134], [3.365, 4.24, 10.46], [7.524, 7.891, 4.464], [3.072, 10.119, 8.178], [10.085, 4.7, 4.039], [7.799, 4.691, 6.186], [0.256, 1.662, 3.086], [8.661, 7.241, 7.653], [5.07, 5.781, 4.378], [2.057, 6.377, 2.09], [2.523, 10.939, 3.773], [6.926, 6.588, 1.08], [4.302, 0.26, 6.178], [9.214, 5.605, 9.986], [8.484, 3.614, 1.454], [1.455, 6.634, 10.124], [2.867, 3.301, 2.532], [6.037, 2.517, 0.378], [0.435, 8.433, 2.948], [7.561, 8.276, 10.082], [9.742, 0.998, 7.237], [7.628, 5.311, 3.396]], "O": [[1.69, 9.612, 10.206], [4.585, 1.265, 9.267], [2.827, 5.063, 7.731], [6.324, 8.975, 7.726], [7.728, 0.879, 9.486], [5.184, 9.864, 10.175], [0.381, 3.674, 0.003], [4.663, 5.743, 1.676], [10.18, 1.462, 10.58], [1.499, 2.551, 8.543], [1.983, 5.676, 4.717], [8.317, 3.315, 8.804], [0.263, 5.293, 7.927], [1.453, 2.532, 5.638], [0.85, 10.251, 5.658], [5.612, 3.445, 2.606], [4.863, 2.774, 5.202], [9.4, 10.372, 4.193], [5.986, 6.204, 7.714], [0.375, 10.581, 1.323], [4.299, 0.588, 1.432], [3.964, 8.787, 4.495], [5.722, 8.696, 2.076], [8.638, 8.74, 1.753], [7.842, 0.271, 1.828], [5.231, 3.503, 7.906], [10.359, 8.275, 10.71], [3.127, 9.186, 1.239], [9.905, 5.987, 1.883], [5.992, 10.718, 3.772], [3.06, 7.696, 6.782], [10.702, 6.904, 5.394], [2.33, 1.46, 0.09], [8.683, 9.85, 8.241]], "Si": [[7.726, 8.463, 8.426], [8.283, 0.565, 7.933], [9.069, 4.747, 2.672]]}}, "structure_relaxed_by_dft": {"cubic_cell_side_angstrom": 10.972, "positions_angstrom": {"Hf": [[1.514, 4.34, 9.359], [2.534, 8.218, 8.787], [7.762, 5.302, 8.255], [3.961, 2.578, 0.951], [8.76, 7.072, 0.529], [0.414, 10.421, 3.459], [0.437, 6.415, 3.399], [1.447, 6.339, 6.583], [4.683, 5.237, 8.86], [0.588, 1.729, 1.038], [6.36, 2.518, 9.325], [5.977, 1.101, 5.278], [3.051, 6.093, 0.344], [4.181, 10.02, 2.814], [5.755, 8.101, 0.017], [6.255, 6.889, 3.038], [1.112, 8.506, 0.993], [7.126, 2.058, 2.195], [8.705, 6.108, 5.144], [3.397, 10.683, 10.634], [10.596, 6.951, 9.063], [3.366, 5.206, 3.285], [9.352, 3.619, 10.52], [5.161, 10.673, 8.089], [6.343, 4.097, 4.676], [7.771, 9.678, 3.238], [2.117, 1.976, 3.895], [6.328, 4.636, 0.934], [2.869, 9.848, 5.778]], "La": [[9.812, 2.442, 5.22], [0.64, 0.471, 8.44], [5.394, 7.558, 6.029], [3.384, 2.492, 7.105], [9.925, 9.082, 6.202], [8.945, 10.365, 10.972]], "N": [[0.707, 8.062, 7.713], [7.463, 2.302, 4.242], [4.214, 7.157, 9.921], [6.409, 4.673, 9.874], [6.808, 0.823, 7.113], [3.364, 4.244, 10.467], [7.503, 7.915, 4.47], [3.094, 10.129, 8.203], [10.047, 4.683, 4.065], [7.744, 4.72, 6.196], [0.276, 1.641, 3.101], [8.66, 7.236, 7.612], [5.053, 5.798, 4.399], [2.042, 6.407, 2.119], [2.54, 10.923, 3.786], [6.918, 6.593, 1.062], [4.31, 0.244, 6.191], [9.218, 5.595, 9.984], [8.443, 3.627, 1.476], [1.45, 6.636, 10.127], [2.851, 3.307, 2.519], [6.025, 2.517, 0.384], [0.391, 8.433, 2.942], [7.579, 8.265, 10.066], [9.739, 0.981, 7.221], [7.589, 5.331, 3.406]], "O": [[1.68, 9.594, 10.19], [4.597, 1.282, 9.257], [2.831, 5.068, 7.748], [6.337, 8.989, 7.723], [7.698, 0.845, 9.472], [5.177, 9.871, 10.163], [0.37, 3.673, 0.002], [4.653, 5.788, 1.706], [10.14, 1.473, 10.618], [1.499, 2.537, 8.565], [1.958, 5.663, 4.717], [8.326, 3.3, 8.81], [0.265, 5.299, 7.934], [1.476, 2.489, 5.658], [0.863, 10.24, 5.648], [5.584, 3.474, 2.59], [4.808, 2.771, 5.173], [9.396, 10.389, 4.192], [5.99, 6.251, 7.783], [0.403, 10.58, 1.318], [4.295, 0.582, 1.42], [4.023, 8.792, 4.461], [5.744, 8.726, 2.053], [8.618, 8.739, 1.74], [7.9, 0.282, 1.812], [5.247, 3.517, 7.89], [10.365, 8.263, 10.723], [3.131, 9.183, 1.209], [9.878, 5.977, 1.9], [5.998, 10.774, 3.712], [3.065, 7.707, 6.764], [10.693, 6.899, 5.403], [2.329, 1.449, 0.086], [8.698, 9.851, 8.225]], "Si": [[7.74, 8.455, 8.409], [8.273, 0.559, 7.92], [9.036, 4.741, 2.697]]}}, "run_times": ["melt and quench on the learned potential PET-MAD-S 1.6 (with VASP's single points, to correct its pressure), 6 runs (98 to 103 atoms): 5,101 to 5,627 s each on 4 vCPUs (AMD EPYC).", "r²SCAN+rVV10 relaxation in VASP, 6 runs (98 to 103 atoms): 664 to 6,885 s each on 16 vCPUs (AMD EPYC, Intel Xeon).", "r²SCAN response to a field in VASP, 4 runs (98 to 103 atoms): 3,348 to 4,121 s each on 16 vCPUs (AMD EPYC).", "r²SCAN+rVV10 force constants in VASP, 4 runs (98 to 103 atoms): 1,152 to 1,550 s each on 16 vCPUs (AMD EPYC, Intel Xeon).", "r²SCAN+rVV10 elastic constants in VASP, 6 runs (98 to 103 atoms): 1,055 to 4,278 s each on 16 vCPUs (AMD EPYC, Intel Xeon).", "HSE06 levels in VASP, 4 runs (98 to 103 atoms): 306 to 501 s each on 16 vCPUs (AMD EPYC).", "r²SCAN optical spectrum in VASP, 4 runs (98 to 103 atoms): 855 to 1,256 s each on 16 vCPUs (AMD EPYC)."]}